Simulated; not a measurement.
{"formula": "VFeSb", "space_group": "F-43m", "property": "phonon spectrum", "method": {"name": "harmonic phonons by finite displacements in r²SCAN", "program": "The DFT code for the forces and phonopy 4.13 for the interpolation, with our own scripts for the force constants and sums", "known_error": "In our tests on crystals that r²SCAN makes magnetic metals, the highest optical frequency at Γ, without any longitudinal shift, was typically 4% from the measured one and at worst 19% (12 crystals), but it gave a stable ferromagnet (hcp Co) a large imaginary mode in two programs."}, "notes": ["The force constants are from frozen waves at 6 distinct wavevectors, on a superlattice that is at least 11 Å across.", "The electrons are smeared by 0.15 eV, which weakens any anomaly that comes from the Fermi surface.", "The sums over the modes are given whether or not the crystal survives to each temperature, and leave out anharmonicity, thermal expansion, the electrons' part and the spins' part.", "The forces are those of its calculated ferrimagnetic order at 0 K.", "The k-points can move a metal's low modes far: in our tests a denser mesh raised one by half in one metal, and made a large imaginary one real in another.", "An instability that the Fermi surface causes between the calculated wavevectors could be missed, as could a weak one to a uniform strain.", "The Debye temperature is that of a Debye spectrum with the same mean frequency, and can lie far from the usual one, which rests on the sound waves.", "The dispersion's lines are in the reciprocal axes of the conventional cell, and run from Γ up to the wave that doubles the primitive cell. A point with * is interpolated, which is least sure for the lowest branches, and can make a real mode imaginary.", "The values leave out spin–orbit coupling.", "The remaining notes are on the crystal's structure and ground state.", "r²SCAN puts the magnetic metals Cr, Fe and Co too low in energy beside many of their compounds, so one that has been made can seem unstable, most of all where that element is among its competing phases.", "r²SCAN can give a metal moments that are too large, or that the real one lacks, and can choose the wrong order.", "r²SCAN's large moments on V made several metals' volumes over 5% too large in our tests."], "caution": "Some of these results are doubtful; see the notes after them.", "values": {"has_imaginary_modes": false, "highest_frequency_cm-1": 301, "optical_frequencies_at_gamma_cm-1": [184, 184, 184, 248, 248, 248], "frequencies_at_zone_boundary_cm-1": {"X": [87, 87, 144, 226, 226, 240, 254, 254, 278], "L": [106, 106, 162, 187, 187, 224, 252, 252, 281]}, "dispersion_cm-1": {"(ζ, 0, 0)": {"ζ = 0": [0, 0, 0, 184, 184, 184, 248, 248, 248], "ζ = 1/4*": [29, 29, 74, 195, 197, 197, 249, 249, 262], "ζ = 1/2": [57, 57, 132, 194, 217, 217, 252, 252, 295], "ζ = 3/4*": [78, 78, 150, 209, 226, 226, 254, 254, 298], "ζ = 1": [87, 87, 144, 226, 226, 240, 254, 254, 278]}, "(ζ, ζ, 0)": {"ζ = 0": [0, 0, 0, 184, 184, 184, 248, 248, 248], "ζ = 1/4*": [50, 67, 87, 190, 205, 209, 251, 255, 268], "ζ = 1/2": [99, 102, 149, 188, 206, 233, 254, 260, 283], "ζ = 3/4*": [95, 118, 143, 212, 224, 232, 253, 257, 278], "ζ = 1": [87, 87, 144, 226, 226, 240, 254, 254, 278]}, "(ζ, ζ, ζ)": {"ζ = 0": [0, 0, 0, 184, 184, 184, 248, 248, 248], "ζ = 1/8*": [39, 39, 52, 190, 190, 201, 250, 250, 254], "ζ = 1/4*": [72, 72, 105, 196, 196, 215, 254, 254, 275], "ζ = 3/8*": [96, 96, 147, 192, 192, 219, 254, 254, 285], "ζ = 1/2": [106, 106, 162, 187, 187, 224, 252, 252, 281]}}, "density_of_states": {"bin_width_cm-1": 20, "percent_of_modes": [0, 0, 1, 3, 9, 8, 3, 8, 0, 8, 14, 12, 20, 7, 7, 0]}, "mean_frequency_cm-1": 195, "mean_frequency_by_element_cm-1": {"V": 204, "Fe": 227, "Sb": 153}, "debye_temperature_of_the_mean_frequency_K": 374, "widest_gap_cm-1": 22, "branch_groups": [{"branches": 3, "range_cm-1": [0, 162], "kinetic_energy_percent": {"Sb": 69, "Fe": 19, "V": 12}}, {"branches": 3, "range_cm-1": [184, 240], "kinetic_energy_percent": {"V": 78, "Fe": 12, "Sb": 10}}, {"branches": 3, "range_cm-1": [246, 301], "kinetic_energy_percent": {"Fe": 69, "Sb": 21, "V": 10}}], "zero_point_energy_meV_per_atom": 36.2, "vibrational_free_energy_meV_per_atom": {"50 K": 36, "100 K": 33, "200 K": 18, "298 K": -8, "600 K": -129, "1000 K": -349}, "vibrational_entropy_J_per_K_mol_atoms": {"50 K": 2.2, "100 K": 8.4, "200 K": 20.7, "298 K": 29.5, "600 K": 46.2, "1000 K": 58.8}, "isochoric_heat_capacity_J_per_K_mol_atoms": {"50 K": 5.0, "100 K": 13.6, "200 K": 21.0, "298 K": 23.0, "600 K": 24.4, "1000 K": 24.8}, "isochoric_specific_heat_at_298_K_J_per_g_K": 0.302, "mean_on_site_force_constant_N_per_m": {"V": 131, "Fe": 185, "Sb": 200}, "rms_displacement_along_one_axis_at_298_K_Å": {"V": 0.075, "Fe": 0.074, "Sb": 0.071}, "rms_displacement_along_one_axis_at_0_K_Å": {"V": 0.042, "Fe": 0.04, "Sb": 0.033}}, "structure": {"cell": {"a": 5.856}, "sites": [["V", "4a", 0, 0, 0], ["Fe", "4c", 0.25, 0.25, 0.25], ["Sb", "4b", 0.5, 0.5, 0.5]], "relaxed_in": "r²SCAN", "starting_structure": "a calculated one from the Materials Project"}, "ground_state": {"method": "r²SCAN", "program": "dft", "energy_above_hull_meV_per_atom": 66, "magnetic_order": "ferrimagnetic"}, "notes_on_the_results": {"notes": ["The zone's boundary is listed only where a wave doubles the cell. The softest mode there has 62% of its kinetic energy on Sb, 24% on Fe and 14% on V, and moves the atoms mostly across the wavevector.", "It's calculated as a metal, without LO–TO splitting, so if the real crystal has a gap, the top of each band of modes may be too low.", "The remaining notes are on the crystal's structure and ground state.", "Learned potentials relaxed some other structures of this formula and put them higher, and DFT didn't calculate them, so one may still be lower."]}, "run_times": {"this_property": ["r²SCAN single point (3 atoms, 3,456 k-points, spin-polarised): 14 s on 4 vCPUs (AMD EPYC).", "r²SCAN single point, 14 runs (spin-polarised): from 37 s (3 atoms, 3,456 k-points) to 3.3 min (12 atoms, 864 k-points) on 16 vCPUs (AMD EPYC), summing to 29 min.", "phonopy, phonon spectrum and thermal properties from given force constants (3 atoms): 2 s on 4 vCPUs (AMD EPYC).", "phonopy, phonon density of states from given force constants (3 atoms): 2 s on 4 vCPUs (AMD EPYC).", "phonopy, phonon dispersion from given force constants (3 atoms): 2 s on 4 vCPUs (AMD EPYC).", "Together these used 7.8 vCPU-hours."]}}